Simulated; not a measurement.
{"formula": "La5Ge2Sb2", "space_group": "Cmce", "property": "electric field gradients and quadrupole couplings", "method": {"name": "r²SCAN+rVV10", "program": "dft", "known_error": "In our tests on 74 crystals, none a known magnet or with a U, 83 quadrupole couplings lay typically 10% from the measured ones, but small ones can be far off, and in four salts with nearly degenerate d orbitals Fe's Mössbauer splittings were mostly 1.6 to 3 times too large."}, "notes": ["The gradients are for atoms at rest. Vzz is the tensor's principal value of largest size. A coupling is the size of eQVzz/h, for the isotope's tabulated quadrupole moment Q (Stone, IAEA, INDC(NDS)-0833, 2021). A site's number counts its element's sites in the structure's order.", "Spin–orbit coupling is left out, which can move the gradients at and beside Sb. In our tests it moved some heavy elements' by next to nothing, and Bi's in Bi₂Se₃ by over half.", "The gradients are those of the magnetic state, whose order, uneven filling of the orbitals or slight distortion can give a site a gradient or an asymmetry that the structure's symmetry forbids. Where it makes a site's atoms differ, the largest is given. An NQR line leaves out the hyperfine field of that order, which would split it."], "caution": "Some of these results are doubtful; see the notes after them.", "structure": {"cell": {"a": 15.973, "b": 8.349, "c": 8.399}, "sites": [["La", "4a", 0, 0, 0], ["La", "16g", 0.1301, 0.1684, 0.3342], ["Ge", "8f", 0, 0.1361, 0.6356], ["Sb", "8d", 0.2044, 0, 0]], "relaxed_in": "r²SCAN+rVV10", "starting_structure": "a calculated one from the Alexandria database"}, "values": {"sites": {"La1": {"Vzz_1e21_V_per_m2": 3.29, "asymmetry": 0.2, "isotope": "139La", "quadrupole_coupling_size_MHz": 16.4, "highest_NQR_line_MHz": 3.49}, "La2": {"Vzz_1e21_V_per_m2": 5.9, "asymmetry": 0.54, "isotope": "139La", "quadrupole_coupling_size_MHz": 29.4, "highest_NQR_line_MHz": 6.11}, "Ge": {"Vzz_1e21_V_per_m2": 7.37, "asymmetry": 0.17, "isotope": "73Ge", "quadrupole_coupling_size_MHz": 34.9, "highest_NQR_line_MHz": 5.81}, "Sb": {"Vzz_1e21_V_per_m2": 5.24, "asymmetry": 0.95, "Vzz_axis": "at 90° to its shortest bond (to La)", "isotope": "121Sb", "quadrupole_coupling_size_MHz": 68.8, "highest_NQR_line_MHz": 18.4}}}, "ground_state": {"method": "r²SCAN+rVV10", "program": "dft", "energy_above_hull_meV_per_atom": 27, "magnetic_order": "ferromagnetic"}, "notes_on_the_results": {"notes": ["By Löwdin's projections, Sb's p orbital along the axis of Vzz holds 1.28 electrons, and the two across it 1.29 each on average. These counts move charge from anions to cations, so they compare only between sites with like neighbours, and to about 0.03 electron. In our tests an imbalance of under 0.2 electron followed the gradient poorly.", "At La1, La2 and Ge, a coarser mesh of k-points may change the gradient by up to a quarter, or by 0.04 × 10²¹ V/m² where it is small.", "Where the asymmetry is near 1, Vzz's sign and axis say little.", "The remaining notes are on the crystal's structure and ground state.", "DFT often gives a metal weak moments that the real one lacks, so this one's may not be real."]}, "run_times": {"this_property": ["r²SCAN+rVV10 single point with electric field gradients, 2 runs (18 atoms, spin-polarised): 86 s (180 k-points) and 1.9 min (320 k-points) on 16 vCPUs (AMD EPYC).", "r²SCAN+rVV10 single point (18 atoms, 180 k-points, spin-polarised): 1.8 min on 16 vCPUs (AMD EPYC).", "Together these used 82 vCPU-minutes."]}}